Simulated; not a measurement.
{"formula": "K3(S2O7)(HSO4)", "space_group": "P2_1/c", "property": "relaxed structure and formation energy", "method": {"name": "r²SCAN", "program": "dft", "known_error": "On oxides and halides in our tests, it missed measured formation enthalpies by 0.07 eV per atom and volumes by 1% on average. Its competing phases and elements may have used any of our builds. Put on one zero, their energies agreed within 0.13 meV per atom in nine of ten, but about one magnetic run in fifty ended in another state."}, "notes": ["The hull is built from a list of measured and predicted phases of these elements, in the same method. Most of those were relaxed by a learned potential and then loosely by DFT, which in a few left the potential's cell as it was.", "A label such as K1 counts that element's sites, in the structure's order.", "The formation energy is relative to bcc K, H₂ molecules, orthorhombic S₈ and O₂ molecules.", "Our list of phases has no other structure of this formula, so none was compared.", "The gap in r²SCAN is typically 20 to 30% too narrow, by our tests."], "structure": {"cell": {"a": 13.286, "b": 8.186, "c": 9.677, "beta": 96.89}, "sites": [["K", "4e", 0.0608, 0.0782, 0.2684], ["K", "4e", 0.3124, 0.1149, 0.6486], ["K", "4e", 0.3305, 0.6401, 0.7904], ["H", "4e", 0.5052, 0.5896, 0.4006], ["S", "4e", 0.1019, 0.7288, 0.0111], ["S", "4e", 0.2087, 0.0289, 0.947], ["S", "4e", 0.4883, 0.2507, 0.4193], ["O", "4e", 0.0012, 0.6798, 0.9516], ["O", "4e", 0.1089, 0.5933, 0.4318], ["O", "4e", 0.1119, 0.7331, 0.6585], ["O", "4e", 0.1708, 0.1579, 0.8527], ["O", "4e", 0.1827, 0.6264, 0.971], ["O", "4e", 0.2242, 0.075, 0.093], ["O", "4e", 0.2909, 0.5643, 0.4011], ["O", "4e", 0.3922, 0.1699, 0.3759], ["O", "4e", 0.4234, 0.6482, 0.0884], ["O", "4e", 0.4863, 0.2097, 0.0791], ["O", "4e", 0.497, 0.0918, 0.8487]], "relaxed_in": "r²SCAN", "before_relaxation": {"source": "a measured one from the Crystallography Open Database", "space_group": "P2_1/c", "cell": {"a": 13.473, "b": 8.165, "c": 9.811, "beta": 97.08}, "sites": [["K", "4e", 0.0602, 0.0811, 0.2655], ["K", "4e", 0.312, 0.1156, 0.6425], ["K", "4e", 0.3315, 0.6434, 0.7919], ["H", "4e", 0.492, 0.627, 0.419], ["S", "4e", 0.1048, 0.7301, 0.0099], ["S", "4e", 0.2081, 0.0293, 0.9462], ["S", "4e", 0.4869, 0.2485, 0.42], ["O", "4e", 0.0073, 0.6777, 0.9517], ["O", "4e", 0.1112, 0.5927, 0.4324], ["O", "4e", 0.1131, 0.732, 0.6524], ["O", "4e", 0.1711, 0.1575, 0.8553], ["O", "4e", 0.1837, 0.6276, 0.9718], ["O", "4e", 0.2244, 0.0745, 0.0879], ["O", "4e", 0.2873, 0.5598, 0.3986], ["O", "4e", 0.3942, 0.1683, 0.3727], ["O", "4e", 0.426, 0.651, 0.0912], ["O", "4e", 0.4855, 0.2037, 0.0688], ["O", "4e", 0.494, 0.0943, 0.8407]]}}, "values": {"formation_energy_eV_per_atom": -1.752, "energy_above_hull_meV_per_atom": 1, "cohesive_energy_eV_per_atom": 4.25, "band_gap_eV": 6.14, "gap_is_direct": true, "least_direct_gap_eV": 6.14, "density_g_per_cm3": 2.48, "volume_Å3_per_atom": 14.51, "magnetic_order": "none", "dimensions_of_bonding": 3, "is_polar": false, "nearest_neighbours_Å": {"H–O": 1.01, "S–O": 1.45, "K–O": 2.68}, "neighbours": {"K1, K2 and K3": "9 O at 2.68 to 3.12 Å", "H": "1 O at 1.01 Å, facing 1 O at 1.57 Å (O–H···O 172°)", "S1 and S2": "4 O (3 at 1.45 and 1 at 1.65 Å)", "S3": "4 O (2 at 1.45, 1 at 1.47 and 1 at 1.58 Å)", "O1, O3, O5, O6, O8 and O9": "1 S at 1.45 Å and 3 K at 2.71 to 3.12 Å", "O2": "2 S at 1.65 Å (125° apart) and 1 K at 2.79 Å", "O4, O7 and O11": "1 S at 1.45 to 1.47 Å and 2 K at 2.68 to 2.94 Å", "O10": "1 H at 1.01 Å, 1 S at 1.58 Å and 2 K at 2.87 and 2.88 Å"}, "shortest_distances_of_other_pairs_Å": {"K–S": 3.42, "K–K": 3.99}, "lowest_mixture_of_other_formulas": [{"formula": "K2S2O7", "space_group": "C2/c", "share_of_atoms": 0.611, "formation_energy_eV_per_atom": -1.808, "structure_is_from": "the Materials Project"}, {"formula": "KHSO4", "space_group": "Pbca", "share_of_atoms": 0.389, "formation_energy_eV_per_atom": -1.667, "structure_is_from": "the Materials Project"}], "energy_above_that_mixture_meV_per_atom": 1}, "measured": ["The calculation began from the structure of COD 4306606 (Inorganic Chemistry, 2008, doi:10.1021/ic801426f)."], "notes_on_the_results": {"notes": ["DFT reaches this structure both by itself and after a learned potential has taken the relaxation's first steps. No distortion of lower symmetry was looked for, except any that an order of spins or orbitals brings, so the crystal may be unstable against one.", "Through their 4 O, S1 and S2 each share a corner with 1 S (S–O–S 125°). Through its 4 O, S3 shares no corner. That count leaves out K.", "The relaxed crystal is itself among the listed phases, one from the Materials Project, and the Materials Project or the COD lists a sample in its space group.", "No moments survive from a start with parallel spins.", "The band gap is direct, at Γ. The valence bands are as high at the zone-boundary point k = (0.5, 0, 0), to within 0.01 eV. Here k is in the reciprocal axes of the conventional cell."]}, "run_times": {"relaxation_and_ground_state": ["The learned potential PET-MAD, first guess at the structure, which DFT may not use (72 atoms): 15 s on 4 vCPUs (Intel Xeon).", "r²SCAN single point, 3 runs (72 atoms): from 21 s (36 k-points) to 24 s (12 k-points, spin-polarised) on 16 vCPUs (AMD EPYC), summing to 68 s.", "r²SCAN relaxation, 2 runs (72 atoms): 35 s (12 k-points, 9 steps) and 36 s (8 k-points, 12 steps) on 16 vCPUs (AMD EPYC).", "r²SCAN single point with band energies, 2 runs (72 atoms, 12 k-points): 18 s (bands at 10 k-points) and 47 s (bands at 43 k-points) on 16 vCPUs (AMD EPYC).", "Together these used 55 vCPU-minutes."]}}